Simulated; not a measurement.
{"kind": "a ferroelectric domain wall in a random alloy", "material": "Al₀.₁₆₇Ga₀.₈₃₃N", "phase": "wurtzite (P6₃mc), whose non-polar parent has flat hexagonal layers. That phase is assumed, and needn't be the stable one, nor switch in practice", "condition": "on its own relaxed lattice", "wall": "180° wall on (21-30), an IDB* with a kink every 2½ cells, whose step moves those kinks", "method": "Plane-wave PAW DFT at 0 K, with no applied field and no zero-point energy, in the DFT code, whose builds are named with the runs below. The main method is r²SCAN+rVV10, on whose forces the structures were relaxed. The periodic cell has 216 sites and two walls, and is 28 Å long. It holds one random arrangement (number 3), with the guests spread evenly over the planes, and its lattice is the single domain's, relaxed in the host's shape. The wall's energy is the mean of four walls, from two cells in which the domains have changed places, so that the alloy's local preference for either domain cancels. One wall was then put at four places, 1.0 Å apart, which climbing elastic bands join. The learned potential PET-MAD proposed starts and steps. It relaxed 6 shaken copies of each single domain, 11 of each place of the wall and several starting paths for each band, and DFT tried the lowest. A copy of a single domain in which a row had reversed wasn't counted, though in a rich alloy one can be lower. The values in r²SCAN, PBEsol, LDA and HSE06 are single points on the main method's structures, stretched as each one's lattice of the pure host is, which tend to agree better than separate relaxations would. In a rich alloy the pure host's stretch leaves the other methods under stress. The DFT code's energies are on a shifted 2×2×1 k-mesh, at a cutoff of 540 eV (510 in HSE06). Its search for lower electronic states was on for each of those points, which were closed shells, without spin. Each step reverses only two columns, so its barrier goes by the few cations in those, and no mean is given.", "numerical_checks": "One arrangement in a small cell is only a sample. Along one series of AlScN the wall's energy strayed from a smooth trend by up to about 20%. Barriers hold only for the cell that is named, since in AlN eight lone defects' effects on one changed by 100% of their mean size, on average, in a cell of twice the area.", "series": ["The 180° wall on (21-30), an IDB* with a kink every 2½ cells, whose step moves those kinks, in AlN alloyed with Ga, in arrangement 3, changing the share of its Al that is replaced", "The 180° wall on (21-30), an IDB* with a kink every 2½ cells, whose step moves those kinks, in AlN with about 83% of its Al replaced, in arrangement 3, changing the guests"], "lab_check": "No measured barrier or binding energy was found, nor any directly measured wall energy, so those are unchecked. The main method met five of six marks on walls' structure and gap, which were set beforehand. At GaN's (10-10) wall one domain's Ga layers lie 7.5 pm along c from the other's N layers, against a measured 8 ± 1 (7% less), and the wall expands by 4.7 pm, against 0 ± 4, which is the miss (1.7% of the planes' spacing; Labat et al., doi:10.1021/acsnano.5b03857). That plane is lower than (11-20), as is seen. The gap there is unchanged within 0.4%, where luminescence suggests a fall of 0.55% (arXiv:1607.04036). That met its mark only barely, so small changes of a gap shouldn't be trusted. In GaN with 31% Sc, the steps between facing columns are 2% larger for the metals, and 15% smaller for N, than those imaged in a film that its authors modelled at that share (arXiv:2312.08645).", "wall_energy_mJ_per_m2": {"r²SCAN+rVV10": 380, "r²SCAN": 361, "PBEsol": 357, "LDA": 382, "HSE06": 355}, "agreement": "The methods agree on the sign of the wall's energy, and span 7% of the largest value.", "frame": "The wall lies in the xy plane, with the domain A above it and B below, and a step moves it upwards, so that B grows. From the non-polar parent, A's cations are shifted against its anions towards +x, and B's towards −x, and at a 90° wall both towards +z as well. A row is a line of atoms along x.", "steps": [{"band": 1, "cations_in_the_rows_that_reverse": {"Ga": 3, "Al": 1}, "barrier_upwards_and_downwards_eV": {"r²SCAN+rVV10": [1.244, 1.254], "r²SCAN": [1.246, 1.255], "PBEsol": [1.157, 1.166], "LDA": [1.198, 1.203], "HSE06": [1.246, 1.252]}}, {"band": 2, "cations_in_the_rows_that_reverse": {"Al": 1, "Ga": 3}, "barrier_upwards_and_downwards_eV": {"r²SCAN+rVV10": [1.235, 1.239], "r²SCAN": [1.237, 1.24], "PBEsol": [1.15, 1.153], "LDA": [1.191, 1.194], "HSE06": [1.236, 1.239]}}, {"band": 3, "cations_in_the_rows_that_reverse": {"Ga": 4}, "barrier_upwards_and_downwards_eV": {"r²SCAN+rVV10": [1.02, 1.038], "r²SCAN": [1.022, 1.039], "PBEsol": [0.976, 0.992], "LDA": [1.022, 1.034], "HSE06": [1.034, 1.047]}}], "in_r²SCAN+rVV10": {"lattice_Å": {"a": 3.164, "c": 5.145}, "shift_between_the_domains_as_a_share_of_the_pure_host's": 1.074, "wall's_area_in_the_cell_Å2": 86.1, "pure_host's_wall_energy_mJ_per_m2": 292, "bonds_and_charges": {"about": "An ion's neighbours are the counter-ions within 1.27 times the mean of its three shortest bonds.", "in_a_single_domain": {"Ga": {"ions_by_number_of_neighbours": {"4": 90}, "shortest_mean_longest_bond_Å": [1.934, 1.943, 1.961], "least_and_most_Bader_charge": [1.66, 1.67]}, "N": {"least_and_most_Bader_charge": [-2.08, -1.67]}, "Al": {"ions_by_number_of_neighbours": {"4": 18}, "shortest_mean_longest_bond_Å": [1.885, 1.892, 1.907], "least_and_most_Bader_charge": [2.5, 2.5]}}, "within_2.9_Å_of_the_walls": {"Ga": {"ions_by_number_of_neighbours": {"4": 40}, "shortest_mean_longest_bond_Å": [1.898, 1.937, 1.991], "least_and_most_Bader_charge": [1.66, 1.68]}, "N": {"least_and_most_Bader_charge": [-2.28, -1.67]}, "Al": {"ions_by_number_of_neighbours": {"4": 8}, "shortest_mean_longest_bond_Å": [1.857, 1.886, 1.925], "least_and_most_Bader_charge": [2.5, 2.5]}}}}, "gap_on_the_k-mesh,_which_misses_Γ,_in_a_single_domain_and_with_the_walls_eV": {"r²SCAN+rVV10": [3.67, 3.69], "HSE06": [4.54, 4.56]}, "structure_in_r²SCAN+rVV10": {"about": "The atoms within 2.9 Å of the plane where the domains were joined, in Å.", "cell": [[10.29, 0.0, 0.0], [0.0, 8.37, 0.0], [0.006, 2.986, 28.064]], "atoms": ["Ga -0.456 2.394 -2.785", "N 2.764 2.404 -2.792", "Ga 4.706 2.399 -2.798", "N 7.888 2.437 -2.792", "Ga 2.124 4.193 -2.439", "N 0.190 4.185 -2.450", "Al 7.280 4.187 -2.430", "N 5.389 4.179 -2.451", "Ga -0.448 7.781 -1.736", "N 2.749 7.760 -1.785", "Ga 4.692 7.772 -1.747", "N 7.902 7.738 -1.720", "Ga 2.136 1.185 -1.445", "N 0.146 1.207 -1.397", "Ga 7.297 1.175 -1.461", "N 5.317 1.184 -1.448", "Ga -0.432 4.817 -0.740", "N 2.767 4.796 -0.734", "Ga 4.742 4.808 -0.745", "N 7.871 4.822 -0.764", "Ga 2.158 6.563 -0.390", "N 0.188 6.578 -0.380", "Al 7.280 6.554 -0.397", "N 5.372 6.573 -0.405", "Al 0.266 1.813 0.385", "N 2.172 1.792 0.403", "Ga 5.402 1.803 0.389", "N 7.370 1.791 0.375", "Ga 2.822 3.552 0.756", "N -0.334 3.541 0.724", "Ga 7.970 3.561 0.724", "N 4.792 3.564 0.745", "Ga 0.264 7.197 1.452", "N 2.249 7.154 1.465", "Ga 5.407 7.178 1.443", "N 7.396 7.164 1.385", "Ga 2.845 0.589 1.748", "N -0.338 0.633 1.718", "Ga 8.009 0.584 1.724", "N 4.781 0.597 1.751", "Ga 0.294 4.186 2.432", "N 2.248 4.203 2.489", "Ga 5.408 4.183 2.456", "N 7.348 4.188 2.436", "Al 2.849 5.972 2.781", "N -0.357 5.973 2.791", "Ga 7.997 5.978 2.769", "N 4.740 5.973 2.791"]}, "run_times": ["r²SCAN+rVV10 relaxation of the unit cell, with starts or steps proposed by the learned potential PET-MAD, and its Berry phases (4 atoms): 26 s on 8 vCPUs (AMD EPYC).", "r²SCAN+rVV10 relaxations and elastic bands of a clean wall in the DFT code, with starts or steps proposed by the learned potential PET-MAD (108 atoms): 710 s on 8 vCPUs (AMD EPYC).", "r²SCAN+rVV10 single points, with a search for lower electronic states (108 atoms): 142 s on 8 vCPUs (AMD EPYC).", "r²SCAN+rVV10 relaxations of the alloy's two single domains, in the DFT code, with starts or steps proposed by the learned potential PET-MAD (216 atoms): 356 s on 16 vCPUs (AMD EPYC).", "r²SCAN+rVV10 relaxations of the alloy with the wall at one place, in the DFT code, with starts or steps proposed by the learned potential PET-MAD, 5 runs (216 atoms): 296 to 419 s each on 16 vCPUs (AMD EPYC, Intel Xeon).", "r²SCAN+rVV10 elastic bands of one step of the wall, in the DFT code, with starts or steps proposed by the learned potential PET-MAD, 3 runs (216 atoms): 1,113 to 1,723 s each on 16 vCPUs (AMD EPYC, Intel Xeon).", "r²SCAN+rVV10 single points, with a search for lower electronic states (216 atoms): 670 s on 16 vCPUs (AMD EPYC).", "r²SCAN relaxation of the unit cell, with starts or steps proposed by the learned potential PET-MAD, and its Berry phases (4 atoms): 22 s on 8 vCPUs (AMD EPYC).", "r²SCAN single points, with a search for lower electronic states (216 atoms): 761 s on 16 vCPUs (Intel Xeon).", "PBEsol relaxation of the unit cell, with starts or steps proposed by the learned potential PET-MAD, and its Berry phases (4 atoms): 20 s on 8 vCPUs (AMD EPYC).", "PBEsol single points, with a search for lower electronic states (216 atoms): 498 s on 16 vCPUs (Intel Xeon).", "LDA relaxation of the unit cell, with starts or steps proposed by the learned potential PET-MAD, and its Berry phases (4 atoms): 17 s on 8 vCPUs (AMD EPYC).", "LDA single points, with a search for lower electronic states (216 atoms): 395 s on 16 vCPUs (AMD EPYC).", "HSE06 relaxation of the unit cell, with starts or steps proposed by the learned potential PET-MAD (4 atoms): 19 s on 8 vCPUs (AMD EPYC).", "HSE06 single points, with a search for lower electronic states (216 atoms): 211 s on one H100."]}